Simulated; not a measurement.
{"formula": "CsBiBeS3", "space_group": "P2_1/m", "property": "refractive index and optical absorption", "method": {"name": "r²SCAN with spin–orbit coupling, by independent particles, with the shift that would give HSE06's gap without the coupling, and without excitons, local fields or phonons", "program": "dft", "known_error": "In our tests it missed 15 measured gaps of compounds of Tl, Pb or Bi by 0.4 eV on average, mostly too low, and eight refractive indices were 4% too high."}, "notes": ["Each transition is smeared by 0.1 eV, which limits how well an onset is placed.", "The remaining notes are on the crystal's structure and ground state.", "Without spin–orbit coupling, the gap in r²SCAN+rVV10 of a compound of Pb, Bi or Po can be far wider than the real one, as it is in PbTe and Bi₂Te₃.", "With spin–orbit coupling a gap in r²SCAN+rVV10 is usually too narrow, so it needn't be nearer the real one than the gap without."], "values": {"refractive_index_at_long_wavelengths": 2.48, "electronic_permittivity": 6.17, "refractive_index_at_589_nm": 2.88, "refractive_index_at_589_nm_by_polarisation": {"at 10° from a": 2.49, "at 30° from c": 3.04, "along b": 3.09}, "birefringence_at_long_wavelengths": 0.282, "birefringence_at_589_nm": 0.602, "abbe_number": null, "onset_of_direct_absorption_at_1_per_μm_eV": 2.18, "onset_above_band_gap_eV": 0.14, "onset_of_direct_absorption_at_10_per_μm_eV": 2.37, "direct_absorption_at_589_nm_per_μm": 0, "efficiency_of_an_ideal_solar_cell_0.5_μm_thick_by_direct_absorption_percent": 17.3}, "structure": {"cell": {"a": 9.36, "b": 3.906, "c": 9.767, "beta": 109.79}, "sites": [["Cs", "2e", 0.232, 0.25, 0.1906], ["Bi", "2e", 0.1434, 0.25, 0.6606], ["Be", "2e", 0.6013, 0.25, 0.0747], ["S", "2e", 0.4744, 0.25, 0.8517], ["S", "2e", 0.8384, 0.25, 0.1319], ["S", "2e", 0.8445, 0.25, 0.5484]], "relaxed_in": "r²SCAN+rVV10", "starting_structure": "a calculated one from the Alexandria database"}, "ground_state": {"method": "r²SCAN+rVV10", "program": "dft", "energy_above_hull_meV_per_atom": 60, "magnetic_order": "none"}, "notes_on_the_results": {"notes": ["Every transition is moved up by 0.37 eV, which without the coupling would make the least direct gap 2.92 eV, as in HSE06. The coupling narrows r²SCAN's least direct gap by 0.74 eV, to 1.81 eV, which the shift makes 2.18 eV. It narrows r²SCAN's band gap by 0.55 eV, and the same change turns the 2.59 eV in HSE06 into 2.04 eV.", "Some polarisation reaches 1 per μm at 2.18 eV, and at 2.28 eV all of them do, a spread of 0.10 eV. The first polarisation lies nearly perpendicular to the ab plane and the last at 8° from a, 90° apart.", "Up to 9 eV, the mean ε₂, smoothed by 0.1 eV, has peaks of 7.7 at 5.3 eV and 4.6 at 8.4 eV.", "The mean index rises by 0.0601 from 656 to 486 nm, for an Abbe number of 31.5, which doesn't count, since the crystal absorbs at or near those wavelengths.", "Sunlight (AM1.5G) offers 13.7 mA/cm² above the band gap of 2.04 eV, of which a film 500 nm thick on a mirror, with no reflection at its front, absorbs 10.8 by direct transitions. With only the radiative loss of a perfect absorber with that gap, a film's efficiency would be 17.3%.", "Without the coupling, by the same functional and shift, absorption would reach 1 per μm at 2.92 eV, which is 0.33 eV above its band gap of 2.59 eV; the spread between polarisations would be 0.26 eV; the index at 589 nm would be 2.59; the Abbe number would be 9.7; a film's efficiency would be 4.5%."]}, "run_times": {"this_property": ["r²SCAN single point, 2 runs (12 atoms): 15 s (24 k-points) and 26 s (120 k-points) on 4 vCPUs (Intel Xeon).", "r²SCAN single point with band energies, 2 runs (12 atoms, 24 k-points): 13 s (bands at 55 k-points) and 14 s (bands at 86 k-points) on 16 vCPUs (Intel Xeon).", "r²SCAN single point with band energies, 2 runs (12 atoms, 24 k-points): 14 s (bands at 15 k-points) and 16 s (bands at 30 k-points) on 4 vCPUs (Intel Xeon).", "HSE06 single point with band energies (12 atoms, 30 k-points, bands at 6 k-points): 19 s on 16 vCPUs (Intel Xeon).", "r²SCAN+SOC single point with band energies (12 atoms, 24 k-points, with a search for the band edges over many further k-points): 15 s on 16 vCPUs (Intel Xeon).", "r²SCAN+SOC single point with independent-particle optics (12 atoms, 48 k-points, 1,296-point k-mesh for the optics, 208 bands): 11 min on 16 vCPUs (Intel Xeon).", "r²SCAN single point with independent-particle optics (12 atoms, 48 k-points, 1,296-point k-mesh for the optics, 104 bands): 64 s on 16 vCPUs (Intel Xeon).", "r²SCAN single point with independent-particle optics (12 atoms, 63 k-points, 104 bands, k·p interpolation between the k-points): 75 s on 4 vCPUs (Intel Xeon).", "Together these used 3.7 vCPU-hours."]}}